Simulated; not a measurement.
{"formula": "Ge2TeSe", "space_group": "R3m", "property": "point defect", "of": {"defect": "Se on Te's site"}, "method": {"name": "DD-RSH-CAM supercell at one k-point, with the atoms held where r²SCAN+rVV10 left them after a search in PBEsol, and corrected for its size", "program": "VASP 6.6.1, with our DFT code for the band gap and the permittivities, our DFT code for the step to the valence-band top, and pydefect 0.10.1 for the correction", "known_error": "This sort of defect wasn't checked systematically, but donors' levels deeper than 0.1 eV were 0.4 eV from measured ones on average, and anion vacancies' 0.2 eV. Any check of this hybrid's levels against measurement, here or in the notes, used r²SCAN's step from the supercell's highest filled level to the valence-band top. None was repeated with the hybrid's own step, which is used here. That step is calculated in our DFT code, and is taken to be the same in VASP. At its one k-point the perfect supercell has relaxed to a structure that differs by 0.08 Å (root mean square) from the crystal's own cell. The band edges are that cell's, and the supercell's may differ, so the levels' places in the gap are less sure."}, "notes": ["Charges from +2 to −2 were calculated, in a supercell of 48 atoms whose images lie 11.4 Å apart. There, at one mean-value k-point, away from Γ, VASP relaxed 16 defect structures with PBEsol, and then, with r²SCAN+rVV10, the best at each charge that the defect held. A relaxation stops, often at its first step in the second functional, once it is predicted to gain under 4 meV more in the first or 8 meV in the second, and that gain is counted. One that runs out of steps may have up to 50 meV left. The size correction (after Kumagai and Oba) uses a static permittivity of 16 to 26 by axis.", "An electron that might trap itself beside it wasn't sought. Only the nearest neighbours are listed, so longer bonds may be left out.", "The remaining notes are on the crystal's structure and ground state.", "With spin–orbit coupling a gap in r²SCAN+rVV10 is usually too narrow, so it needn't be nearer the real one than the gap without."], "caution": "Some of these results are doubtful; see the notes after them.", "structure": {"cell": {"a": 3.941, "c": 23.933}, "sites": [["Ge", "3a", 0, 0, 0], ["Ge", "3a", 0, 0, 0.17], ["Te", "3a", 0, 0, 0.5681], ["Se", "3a", 0, 0, 0.3864]], "relaxed_in": "r²SCAN+rVV10", "starting_structure": "a calculated one from the Alexandria database"}, "values": {"host_band_gap_eV": 0.36, "stable_charges": [0, -2], "further_charges_may_be_stable": true, "transition_levels": [{"charges": "0/-2", "above_valence_band_eV": 0.28, "below_conduction_band_eV": 0.09}]}, "ground_state": {"method": "r²SCAN+rVV10", "program": "our DFT code", "energy_above_hull_meV_per_atom": 85, "magnetic_order": "none"}, "notes_on_the_results": {"notes": ["VASP then ran DD-RSH-CAM on two of the defect's structures and on the perfect cell, with the atoms held. Those are the states that were stable in r²SCAN or might become so, and the hybrid hasn't tested any other charge. The valence-band top is the perfect cell's highest level, moved by DD-RSH-CAM's own step from its k-point to the true top, and the gap of 0.4 eV is DD-RSH-CAM's by our DFT code. These values leave out spin–orbit coupling, which narrows the ground state's gap by 0.14 eV. The step from the perfect cell's highest filled level to the valence-band top is 0.50 eV, by two DD-RSH-CAM runs in our DFT code on r²SCAN+rVV10's structures: the perfect supercell at its one k-point, and the crystal's own cell on a k-mesh. Having only one k-point shifts that level, usually downwards through the exact exchange, and counting the step from it cancels that error. DD-RSH-CAM's share of exact exchange falls from 100% at short range to 6% at long range, which is the inverse of the crystal's electronic permittivity, and is half way between at 0.4 Å.", "As the Fermi level rises through the gap, the defect's charge goes from 0 to −2. (0/−2) lies 0.28 eV above the valence-band top and 0.09 eV below the conduction-band bottom. It takes more than one electron at once, and there the charge −1 lies at most 0.09 eV higher (which is what a free electron adds to the charge of 0), so the size of any negative U isn't known. No positive state was found to be stable in the gap.", "Counting from the valence-band top, the study from r²SCAN+rVV10's energies, in HSE06's gap of 0.5 eV, has (0/−2) at 0.27 eV. That puts (0/−2) 0.18 eV below HSE06's conduction-band bottom.", "At a charge of 0, it has 6 Ge at 2.58 to 3.39 Å, where Te had 6 Ge at 2.75 to 3.28 Å. At a charge of −2, it has 5 Ge at 2.51 to 3.30 Å, where Te had 6 Ge at 2.75 to 3.28 Å (of which 1 Ge is now 3.49 Å away), and one Ge atom has moved 0.9 Å off its site.", "That near the conduction-band bottom, and at so high a charge, (0/−2) may not lie in the gap at all, given the error of the correction for the cell's size.", "The remaining notes are on the crystal's structure and ground state.", "Another structure of this formula, one from the Materials Project in space group R-3m, whose strongest bonds, judged by their lengths, form a three-dimensional network, lies 11 meV per atom below the crystal.", "In r²SCAN+rVV10, a gap as narrow as this crystal's is often half the real one, or less."]}, "run_times": {"this_property": ["Our DFT code, r²SCAN DFPT permittivity and Born charges with their ground state (4 atoms, 256 k-points, 864-point k-mesh for the density and further k-points of its own for the field's response): 77 s on 4 vCPUs (AMD EPYC).", "Our DFT code, RPA@r²SCAN dielectric matrix at one q-point with its ground state (4 atoms, 4 k-points, 963 empty bands, 150 eV screening cutoff): 7 s on 16 vCPUs (AMD EPYC).", "Our DFT code, DD-RSH-CAM single point (4 atoms, 196 k-points): 42 s on 16 vCPUs (AMD EPYC).", "Our DFT code, DD-RSH-CAM's screened stand-in single point with band energies (4 atoms, 196 k-points, bands at 6 k-points): 98 s on 16 vCPUs (AMD EPYC).", "Our DFT code, r²SCAN single point, 2 runs (4 atoms): 5 s (100 k-points) and 7 s (432 k-points) on 4 vCPUs (AMD EPYC).", "Our DFT code, r²SCAN single point with band energies, 6 runs (4 atoms, 256 k-points): from 6 s (bands at 23 k-points) to 10 s (bands at 152 k-points) on 4 vCPUs (AMD EPYC), summing to 45 s.", "Our DFT code, HSE06 single point with band energies (4 atoms, 196 k-points, bands at 6 k-points): 80 s on 16 vCPUs (AMD EPYC).", "Our DFT code, r²SCAN DFPT Γ-point phonons, permittivity and Born charges with their ground state (4 atoms, 256 k-points, 864-point k-mesh for the density and further k-points of its own for the field's response): 37 s on 16 vCPUs (AMD EPYC).", "pydefect, finite-size charge corrections, 15 runs: 2 to 3 s each on 4 vCPUs (AMD EPYC), summing to 35 s.", "Our DFT code, DD-RSH-CAM single point of the perfect supercell for the step to the valence-band top (48 atoms, 1 k-point): 17 s on 16 vCPUs (Intel Xeon).", "Our DFT code, DD-RSH-CAM single point with band edges for the step to the valence-band top (4 atoms, 256 k-points): 10 s on 16 vCPUs (Intel Xeon).", "Its runs, timed or not, include those on the perfect crystal, and the semilocal search for the defect's structures."]}}